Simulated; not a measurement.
{"formula": "GaAlTe3", "space_group": "Cc", "property": "point defect", "of": {"defect": "Mg on Ga's site"}, "method": {"name": "DD-RSH-CAM supercell at one k-point, with the atoms held where r²SCAN+rVV10 left them after a search in PBEsol, and corrected for its size", "program": "VASP 6.6.1, with our DFT code for the band gap and the permittivities, and pydefect 0.10.1 for the correction", "known_error": "Four deep acceptors' levels were 0.4 to 1.2 eV deeper than measured."}, "notes": ["Charges from +1 to −1 were calculated, in a supercell of 50 atoms whose images lie 11.7 Å apart. There, at one mean-value k-point, away from Γ, VASP relaxed eight defect structures with PBEsol, and then, with r²SCAN+rVV10, the best at each charge that the defect held. A relaxation stops, often at its first step in the second functional, once it is predicted to gain under 4 meV more in the first or 8 meV in the second, and that gain is counted. One that runs out of steps may have up to 50 meV left. The size correction (after Kumagai and Oba) uses a static permittivity of 10.7 to 13.4 by axis.", "Only the nearest neighbours are listed, so longer bonds may be left out.", "The remaining notes are on the crystal's structure and ground state.", "Without spin–orbit coupling, a narrow gap in r²SCAN+rVV10 of a compound of Sb, Te, Hg or Tl can be too wide as well as too narrow.", "With spin–orbit coupling a gap in r²SCAN+rVV10 is usually too narrow, so it needn't be nearer the real one than the gap without."], "caution": "Some of these results are doubtful; see the notes after them.", "structure": {"cell": {"a": 7.243, "b": 12.686, "c": 7.218, "beta": 108.55}, "sites": [["Ga", "4a", 0, 0.2505, 0], ["Al", "4a", 0.0284, 0.0866, 0.5042], ["Te", "4a", 0.3623, 0.4225, 0.6183], ["Te", "4a", 0.3894, 0.2375, 0.1119], ["Te", "4a", 0.3994, 0.083, 0.6456]], "relaxed_in": "r²SCAN+rVV10", "starting_structure": "a calculated one, made by putting other elements into a structure from the Materials Project or the Crystallography Open Database and relaxing it with the learned potential PET-OMat"}, "values": {"host_band_gap_eV": 1.6, "stable_charges": [0, -1], "transition_levels": [{"charges": "0/-1", "above_valence_band_eV": null, "below_conduction_band_eV": null}]}, "ground_state": {"method": "r²SCAN+rVV10", "program": "our DFT code", "energy_above_hull_meV_per_atom": 2, "magnetic_order": "none"}, "notes_on_the_results": {"notes": ["VASP then ran DD-RSH-CAM on two of the defect's structures and on the perfect cell, with the atoms held. Those are the states that were stable in r²SCAN or might become so, and the hybrid hasn't tested any other charge. The valence-band top is the perfect cell's highest level, moved by r²SCAN's step from its k-point to the true top, and the gap of 1.6 eV is DD-RSH-CAM's by our DFT code. These values leave out spin–orbit coupling, which narrows the ground state's gap by 0.15 eV. DD-RSH-CAM's share of exact exchange falls from 100% at short range to 12% at long range, which is the inverse of the crystal's electronic permittivity, and is half way between at 0.4 Å.", "A carrier is widely spread in the hybrid. In so small a cell its exchange with itself and the size correction then make its level too deep, so that isn't settled. In our tests such acceptors came out 0.15 to 0.35 eV deeper than measured.", "As the Fermi level rises through the gap, the defect's charge goes from 0 to −1. (0/−1) isn't settled, and came out 0.19 eV above the valence-band top and 1.41 eV below the conduction-band bottom. No positive state was found to be stable in the gap.", "Counting from the valence-band top, the study from r²SCAN+rVV10's energies, in HSE06's gap of 1.4 eV, has (0/−1) shallow, about 0.043 eV from the valence-band top by a hydrogen-like model.", "At a charge of −1, it has 4 Te at 2.69 to 2.80 Å, where Ga had 4 Te at 2.57 to 2.68 Å. At a charge of 0, with one unpaired electron and 39% of the atoms' spin on one Te, it has 4 Te at 2.72 to 2.82 Å, where Ga had 4 Te at 2.57 to 2.68 Å.", "At a charge of 0 a carrier has a wide orbital, which in so small a cell gains up to 0.18 eV too much by exchange with itself, so it may be bound that much less."]}, "run_times": {"this_property": ["Our DFT code, r²SCAN DFPT permittivity and Born charges with their ground state (10 atoms, 80 k-points, 7×7×7 k-mesh for the density and further k-points of its own for the field's response): 2.1 min on 16 vCPUs (AMD EPYC).", "Our DFT code, RPA@r²SCAN dielectric matrix at one q-point with its ground state (10 atoms, 3 k-points, 1,311 empty bands, 150 eV screening cutoff): 53 s on 16 vCPUs (Intel Xeon).", "Our DFT code, DD-RSH-CAM single point (10 atoms, 60 k-points): 3.5 min on 16 vCPUs (Intel Xeon).", "Our DFT code, DD-RSH-CAM's screened stand-in single point with band energies (10 atoms, 60 k-points, bands at 4 k-points): 6.4 min on 16 vCPUs (Intel Xeon).", "Our DFT code, r²SCAN single point, 2 runs (10 atoms): 13 s (36 k-points) and 28 s (5×5×5 k-mesh) on 4 vCPUs.", "Our DFT code, r²SCAN single point with band energies (10 atoms, 36 k-points, bands at 79 k-points): 13 s on 16 vCPUs (AMD EPYC).", "Our DFT code, r²SCAN single point with band energies, 3 runs (10 atoms, 36 k-points): from 18 s (bands at 10 k-points) to 29 s (bands at 45 k-points) on 4 vCPUs (AMD EPYC), summing to 69 s.", "Our DFT code, HSE06 single point with band energies (10 atoms, 60 k-points, bands at 4 k-points): 3.8 min on 16 vCPUs (Intel Xeon).", "Our DFT code, r²SCAN single point with band energies (10 atoms, 4×4×4 k-mesh, bands at 4 k-points): 19 s on 4 vCPUs (Intel Xeon).", "Our DFT code, r²SCAN DFPT Γ-point phonons, permittivity and Born charges with their ground state (10 atoms, 80 k-points, 7×7×7 k-mesh for the density and further k-points of its own for the field's response): 6.0 min on 16 vCPUs (Intel Xeon).", "pydefect, finite-size charge corrections, 8 runs: 1 to 3 s each on 4 vCPUs, summing to 17 s.", "Its runs, timed or not, include those on the perfect crystal, and the semilocal search for the defect's structures."]}}